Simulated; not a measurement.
{"formula": "TaPt3", "space_group": "Pmmn", "property": "surface energy and work function", "of": {"face": "(0 1 0)", "termination": "half a plane of Pt, with TaPt at 1.39 Å beneath it as cut"}, "method": {"name": "r²SCAN on a slab", "program": "dft", "known_error": "In our r²SCAN tests, work functions were 0.2 eV too low on average and up to 0.7 (37 faces of 16 crystals), and five elements' mean surface energies within 21% of measurement; compounds' are untested."}, "notes": ["The surface stress is rough: in our test on one face of a metal, it went from 0.8 to 1.9 N/m with the mesh and the thickness.", "The cut leaves half of one plane on each side, and a face that ends in a whole plane can have very different values.", "The cut breaks 26.7 Pt–Pt (2.78 to 2.85 Å) and 26.7 Ta–Pt (2.78 to 2.84 Å) bonds per nm², for the two new faces together.", "The slab is bare and stoichiometric. A learned potential (PET-OMat) chose its cut and starting positions, from which r²SCAN relaxed it. A reconstruction may have been missed, and no other thickness was tried.", "The values leave out spin–orbit coupling."], "values": {"surface_energy_J_per_m2": 2.4, "work_function_eV": 4.83, "tensile_surface_stress_averaged_over_directions_N_per_m": 2.0, "outer_atoms_move_out_from_slab_middle_A": {"Pt": -0.18}}, "structure": {"origin_choice": 2, "cell": {"a": 4.583, "b": 5.56, "c": 4.895}, "sites": [["Ta", "2a", 0.25, 0.25, 0.1596], ["Pt", "2b", 0.25, 0.75, 0.158], ["Pt", "4e", 0.25, -0.0001, 0.6657]], "relaxed_in": "r²SCAN", "starting_structure": "a measured one from the Crystallography Open Database", "slab": {"atoms": 48, "thickness_A": 16.7, "surface_cell": {"a": 4.58, "b": 9.79, "gamma": 90.0}}}, "ground_state": {"method": "r²SCAN", "program": "dft", "energy_above_hull_meV_per_atom": 0, "magnetic_order": "none"}, "notes_on_the_results": {"notes": ["Another cut of this face gives 2.52 J/m², as the mean of its two sides.", "Another cut of this face gives 2.54 J/m²."]}, "run_times": {"this_property": ["The learned potential PET-OMat, screening and relaxations of candidate slabs, 3 runs (at most 112 atoms): from 17 s (1 face) to 70 s (12 faces) on 16 vCPUs, summing to 2.0 min.", "r²SCAN relaxation in a fixed cell, 5 runs (cell with vacuum): from 79 s (24 atoms, 56 k-points, 4 steps) to 18 min (48 atoms, 32 k-points, 5 steps) on 16 vCPUs (AMD EPYC), summing to 36 min.", "r²SCAN single point, 9 runs: from 14 s (8 atoms, 12×12×12 k-mesh) to 5.3 min (48 atoms, 72 k-points, cell with vacuum) on 16 vCPUs, summing to 14 min.", "Together these used 14 vCPU-hours.", "These runs were for 5 cuts of its faces together."]}}